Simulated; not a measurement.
{"material": "amorphous Al₂Si₂O₇ on Ge", "family": "amorphous insulators on silicon, germanium and other cubic channels", "design": {"channel": "Ge", "host": "Al", "guest": "Si", "share": 0.5, "nitrogen": 0}, "what": "one periodic stack of amorphous Al₂Si₂O₇ and Ge(001), with two interfaces", "formula": "Al26Ge88O107Si26", "method": "A stack is periodic, with two abrupt interfaces on Ge(001), and has no native oxide, interlayer, hydrogen or fixed charge. The insulator has just enough extra anions to take the electrons of the faces' cut bonds. The insulator was melted and quenched between the faces by the learned potential PET-MAD, with every mass set to 25 u, under restraints that keep the channel whole, its back bonds free of anions, the anions apart and the film unpolarised. Then r²SCAN relaxed it for up to about eight steps at one k-point, with the channel's inner planes held, and lined up the two sides by the potentials at their atoms. The insulator's edges are medians over 6 cells of the glass alone, which PET-MAD quenched and r²SCAN relaxed. They are from PBE0 with 1/ε∞ of exact exchange, in one snapshot of PET-MAD's zero-point and 300 K vibrations. The channel's edges are HSE06's at r²SCAN's lattice, with the valence edge raised as spin–orbit coupling raises r²SCAN's. The code is our DFT code, but for the channel's lattice and spin–orbit shift and the glass's ε∞, which are VASP's.", "check_against_measurements": {"summary": "This method failed its check, against internal photoemission from one group on 12 channels and photoemission from seven groups on silicon. Between channels, a change in the insulator's conduction edge over the channel's valence edge was 0.68 eV off (root mean square), where 0.5 was allowed and predicting no change gives 0.70. A change of insulator was 0.69 eV off for electrons, against 0.64, and 0.87 for holes, against 0.92. Without silica, both were about twice as far off as predicting no change. Against internal photoemission, the conduction edges of insulators other than silica lay 0.5 eV too low on silicon, on average, and 0.5 eV too high on germanium. Barriers for holes were 0.7 eV too high on average, and Al₂O₃'s and HfO₂'s on silicon 0.9 to 2.3 eV too high. Nine of the alloy channels weren't compared, SiGe among them. The channel's gap, which the barrier for electrons subtracts, is unchecked, as are the density, the permittivity and the bonds.", "properties": {}}, "caveats": ["The potential feels no long-range field, and it sets where the ions near the interface end up, and so the interface's dipole. Melting eight pairs again in r²SCAN moved their mean barriers by up to 0.7 eV, and the standard errors leave that out.", "A stack has a gap if r²SCAN gives it over 0.3 eV at its one k-point. The others are averaged in, and the mean is unsound if they are the majority.", "By our own rule, a cell is partly crystallised if its cations' strongest Bragg peak is over half a perfect crystal's. Glassy ones have 0.15 to 0.4 of it, and some lie between.", "The hybrid's gaps of these glasses can miss those of real films by about 2 eV either way. Silica's is 9.9 eV against a measured 8.9 (Afanas'ev and Stesmans, 2000)."], "against_photoemission": "This very pair wasn't compared. In the check's Al₂O₃ on Ge, the insulator's conduction edge over the channel's valence edge is 0.58 eV above one group's measured value, and the barrier for holes is 0.48 eV above what follows from that group's gap of the insulator. This design may miss by another amount.", "this_stack": {"electron_barrier_ev": 4.313, "hole_barrier_ev": 3.623, "r2scan_gap_at_one_k_point_ev": 0.376}, "mean_of_all_stacks": {"electron_barrier_ev": 4.314, "hole_barrier_ev": 3.623, "percent_with_a_gap": 60.0}, "partly_crystallised": false, "strongest_bragg_peak_of_the_cations": 0.321, "mean_atom_of_the_channel_faces": {"bonds_to_insulator_anions": 2.125, "bonds_to_insulator_cations": 0.188, "bonds_along_the_face": 0.0, "share_with_under_four_bonds": 0.062}, "largest_force_left_ev_angstrom": 0.137, "quench_ps": 13.8, "structure_from_learned_potential": {"lattice_angstrom": [[11.361, 0.0, 0.0], [0.0, 11.361, 0.0], [0.0, 0.0, 33.106]], "sites_fractional": [["Ge", 0.0095, 0.0494, 0.4237], ["Ge", 0.2391, 0.2412, 0.4287], ["Ge", 0.9934, 0.465, 0.4501], ["Ge", 0.274, 0.7931, 0.4275], ["Ge", 0.5062, 0.9721, 0.4177], ["Ge", 0.7367, 0.2911, 0.4418], ["Ge", 0.5306, 0.5549, 0.4249], ["Ge", 0.7578, 0.7428, 0.4236], ["Ge", 0.1178, 0.3847, 0.3903], ["Ge", 0.3836, 0.1286, 0.3872], ["Ge", 0.1204, 0.8884, 0.3864], ["Ge", 0.3703, 0.6398, 0.3854], ["Ge", 0.6232, 0.3906, 0.3856], ["Ge", 0.8542, 0.1499, 0.3852], ["Ge", 0.6408, 0.8637, 0.3767], ["Ge", 0.8941, 0.6037, 0.3916], ["Ge", 0.0013, 0.2557, 0.3439], ["Ge", 0.2528, 0.0063, 0.3435], ["Ge", 0.0009, 0.7471, 0.3463], ["Ge", 0.2491, 0.5009, 0.3457], ["Ge", 0.504, 0.2546, 0.3442], ["Ge", 0.7567, 0.0063, 0.3413], ["Ge", 0.4991, 0.7482, 0.3402], ["Ge", 0.7588, 0.5043, 0.3437], ["Ge", 0.125, 0.125, 0.3003], ["Ge", 0.375, 0.375, 0.3003], ["Ge", 0.125, 0.625, 0.3003], ["Ge", 0.375, 0.875, 0.3003], ["Ge", 0.625, 0.125, 0.3003], ["Ge", 0.875, 0.375, 0.3003], ["Ge", 0.625, 0.625, 0.3003], ["Ge", 0.875, 0.875, 0.3003], ["Ge", 0.0, 0.0, 0.2574], ["Ge", 0.25, 0.25, 0.2574], ["Ge", 0.0, 0.5, 0.2574], ["Ge", 0.25, 0.75, 0.2574], ["Ge", 0.5, 0.0, 0.2574], ["Ge", 0.75, 0.25, 0.2574], ["Ge", 0.5, 0.5, 0.2574], ["Ge", 0.75, 0.75, 0.2574], ["Ge", 0.125, 0.375, 0.2145], ["Ge", 0.375, 0.125, 0.2145], ["Ge", 0.125, 0.875, 0.2145], ["Ge", 0.375, 0.625, 0.2145], ["Ge", 0.625, 0.375, 0.2145], ["Ge", 0.875, 0.125, 0.2145], ["Ge", 0.625, 0.875, 0.2145], ["Ge", 0.875, 0.625, 0.2145], ["Ge", 0.0, 0.25, 0.1716], ["Ge", 0.25, 0.0, 0.1716], ["Ge", 0.0, 0.75, 0.1716], ["Ge", 0.25, 0.5, 0.1716], ["Ge", 0.5, 0.25, 0.1716], ["Ge", 0.75, 0.0, 0.1716], ["Ge", 0.5, 0.75, 0.1716], ["Ge", 0.75, 0.5, 0.1716], ["Ge", 0.125, 0.125, 0.1287], ["Ge", 0.375, 0.375, 0.1287], ["Ge", 0.125, 0.625, 0.1287], ["Ge", 0.375, 0.875, 0.1287], ["Ge", 0.625, 0.125, 0.1287], ["Ge", 0.875, 0.375, 0.1287], ["Ge", 0.625, 0.625, 0.1287], ["Ge", 0.875, 0.875, 0.1287], ["Ge", 0.0059, 0.997, 0.0822], ["Ge", 0.252, 0.2438, 0.0827], ["Ge", 0.0064, 0.4932, 0.0826], ["Ge", 0.2456, 0.7546, 0.0883], ["Ge", 0.5067, 0.9934, 0.0849], ["Ge", 0.7564, 0.2437, 0.0863], ["Ge", 0.5068, 0.4925, 0.0865], ["Ge", 0.7516, 0.7507, 0.0846], ["Ge", 0.1299, 0.3604, 0.0351], ["Ge", 0.3876, 0.1222, 0.0404], ["Ge", 0.1545, 0.8867, 0.0391], ["Ge", 0.3627, 0.616, 0.0518], ["Ge", 0.6538, 0.3835, 0.0443], ["Ge", 0.8716, 0.1201, 0.0391], ["Ge", 0.6394, 0.8799, 0.039], ["Ge", 0.886, 0.6318, 0.0421], ["Ge", 0.9775, 0.2584, 0.9888], ["Ge", 0.3277, 0.9638, 0.9873], ["Ge", 0.0471, 0.7266, 0.0012], ["Ge", 0.2471, 0.5142, 0.9962], ["Ge", 0.5144, 0.2696, 0.0053], ["Ge", 0.809, 0.974, 0.9862], ["Ge", 0.4902, 0.7396, 0.0123], ["Ge", 0.7817, 0.5132, 0.9888], ["O", 0.7614, 0.9833, 0.5228], ["O", 0.6053, 0.5786, 0.6791], ["O", 0.038, 0.861, 0.626], ["O", 0.9236, 0.2475, 0.5413], ["Al", 0.3416, 0.3035, 0.694], ["Al", 0.068, 0.9334, 0.9408], ["Si", 0.9117, 0.9404, 0.8679], ["O", 0.2408, 0.4324, 0.6964], ["Al", 0.6787, 0.2355, 0.7746], ["O", 0.4585, 0.0017, 0.6736], ["O", 0.0319, 0.5011, 0.6663], ["O", 0.3042, 0.2676, 0.8266], ["O", 0.3128, 0.0766, 0.8759], ["O", 0.4374, 0.4059, 0.9934], ["O", 0.0348, 0.4148, 0.74], ["Si", 0.3617, 0.2718, 0.5166], ["O", 0.5841, 0.9011, 0.8278], ["O", 0.4238, 0.5092, 0.7447], ["Si", 0.6086, 0.3898, 0.8892], ["O", 0.6226, 0.01, 0.4514], ["O", 0.7962, 0.8181, 0.9802], ["O", 0.6473, 0.0228, 0.6094], ["Si", 0.3925, 0.0129, 0.5427], ["Al", 0.0054, 0.1561, 0.8909], ["O", 0.1788, 0.718, 0.5492], ["Si", 0.8805, 0.7511, 0.7981], ["O", 0.8559, 0.795, 0.6836], ["Al", 0.8893, 0.1965, 0.4955], ["O", 0.8464, 0.852, 0.8974], ["O", 0.9196, 0.8718, 0.8247], ["Al", 0.8974, 0.9164, 0.4954], ["O", 0.8037, 0.3138, 0.7734], ["O", 0.2725, 0.0412, 0.7207], ["O", 0.0675, 0.264, 0.8615], ["O", 0.9621, 0.9956, 0.9717], ["O", 0.4408, 0.9986, 0.9451], ["O", 0.2767, 0.29, 0.4769], ["O", 0.7663, 0.3603, 0.5859], ["O", 0.549, 0.3321, 0.78], ["O", 0.5632, 0.4642, 0.928], ["Si", 0.5068, 0.4862, 0.6633], ["O", 0.8947, 0.309, 0.4549], ["Si", 0.7836, 0.8584, 0.7184], ["O", 0.2506, 0.4176, 0.8774], ["Si", 0.9675, 0.0369, 0.7279], ["O", 0.9913, 0.0701, 0.6805], ["O", 0.6892, 0.6135, 0.5975], ["O", 0.4791, 0.3632, 0.683], ["O", 0.6374, 0.6566, 0.443], ["O", 0.8651, 0.0845, 0.8695], ["O", 0.4549, 0.9324, 0.7559], ["O", 0.0913, 0.4681, 0.8206], ["Si", 0.3131, 0.0553, 0.675], ["O", 0.4065, 0.7308, 0.7205], ["O", 0.0035, 0.6894, 0.7782], ["Al", 0.5622, 0.0472, 0.8331], ["O", 0.5412, 0.6269, 0.9781], ["O", 0.4273, 0.7464, 0.8027], ["O", 0.245, 0.8372, 0.7664], ["Al", 0.5745, 0.0793, 0.9376], ["O", 0.6123, 0.5579, 0.7898], ["O", 0.2251, 0.9483, 0.9422], ["O", 0.3448, 0.3769, 0.5478], ["O", 0.3425, 0.1468, 0.537], ["O", 0.0095, 0.2085, 0.94], ["O", 0.4994, 0.2827, 0.4991], ["Si", 0.5619, 0.4113, 0.4977], ["Al", 0.4543, 0.2079, 0.7665], ["O", 0.1645, 0.5571, 0.6051], ["O", 0.5578, 0.7905, 0.6366], ["Al", 0.5187, 0.9551, 0.6247], ["O", 0.6749, 0.4822, 0.8596], ["O", 0.3721, 0.8143, 0.9868], ["O", 0.3002, 0.9292, 0.5202], ["O", 0.9154, 0.4077, 0.975], ["Al", 0.9121, 0.7798, 0.6342], ["Al", 0.9928, 0.5143, 0.9436], ["O", 0.8765, 0.2707, 0.6948], ["O", 0.4131, 0.9776, 0.5886], ["O", 0.0559, 0.9311, 0.7454], ["Si", 0.6716, 0.5998, 0.8322], ["O", 0.8038, 0.6573, 0.825], ["Si", 0.0292, 0.5342, 0.6177], ["Al", 0.5471, 0.9943, 0.7203], ["Si", 0.3883, 0.8111, 0.7614], ["O", 0.7158, 0.0369, 0.9509], ["O", 0.185, 0.613, 0.7448], ["O", 0.7092, 0.2909, 0.8948], ["O", 0.2311, 0.9723, 0.6482], ["O", 0.5482, 0.2165, 0.9581], ["O", 0.0397, 0.4693, 0.8985], ["O", 0.5702, 0.4688, 0.5425], ["Al", 0.1965, 0.9894, 0.7607], ["O", 0.477, 0.4952, 0.4702], ["O", 0.0915, 0.2773, 0.6744], ["O", 0.6448, 0.8794, 0.7088], ["Si", 0.099, 0.4077, 0.6935], ["Al", 0.9249, 0.2878, 0.7447], ["O", 0.3362, 0.2562, 0.7428], ["O", 0.6776, 0.146, 0.8189], ["O", 0.7983, 0.7854, 0.7609], ["Si", 0.6573, 0.7472, 0.6003], ["Si", 0.3034, 0.1261, 0.8311], ["O", 0.1477, 0.7801, 0.6904], ["O", 0.1041, 0.5849, 0.9771], ["O", 0.3325, 0.5459, 0.9512], ["Al", 0.8666, 0.7599, 0.9383], ["O", 0.4019, 0.8778, 0.4401], ["O", 0.322, 0.1881, 0.6603], ["Si", 0.2436, 0.666, 0.5874], ["O", 0.9881, 0.421, 0.591], ["Al", 0.3472, 0.9547, 0.9042], ["O", 0.1326, 0.1312, 0.4395], ["Al", 0.1763, 0.8325, 0.5161], ["Si", 0.4988, 0.7961, 0.8421], ["Si", 0.9676, 0.2051, 0.6653], ["O", 0.4095, 0.4769, 0.821], ["O", 0.0242, 0.7821, 0.9482], ["O", 0.9406, 0.6411, 0.6147], ["O", 0.1997, 0.7531, 0.4694], ["O", 0.2049, 0.0619, 0.8057], ["Si", 0.1106, 0.402, 0.8634], ["O", 0.728, 0.1768, 0.4857], ["Si", 0.4987, 0.4728, 0.7824], ["Al", 0.1199, 0.7651, 0.7411], ["O", 0.9287, 0.2112, 0.6186], ["Al", 0.5089, 0.7016, 0.6793], ["O", 0.3956, 0.5836, 0.6666], ["O", 0.8333, 0.9896, 0.7304], ["O", 0.5952, 0.0796, 0.8846], ["Al", 0.6646, 0.4689, 0.5875], ["O", 0.5324, 0.0346, 0.5225], ["O", 0.6134, 0.8192, 0.5615], ["O", 0.2576, 0.7645, 0.6226], ["Al", 0.4291, 0.4803, 0.5717], ["O", 0.0388, 0.9882, 0.8897], ["O", 0.7854, 0.8255, 0.6044], ["O", 0.5262, 0.4521, 0.6145], ["O", 0.6913, 0.4029, 0.4775], ["Al", 0.7103, 0.9374, 0.5733], ["O", 0.582, 0.1355, 0.7437], ["O", 0.4072, 0.8416, 0.8764], ["O", 0.0306, 0.884, 0.5136], ["Al", 0.0792, 0.5366, 0.7749], ["Si", 0.1638, 0.8459, 0.6471], ["O", 0.373, 0.6158, 0.5769], ["O", 0.9314, 0.0594, 0.4724], ["Si", 0.4706, 0.5116, 0.9609], ["O", 0.9918, 0.1509, 0.7555], ["O", 0.5861, 0.6904, 0.8563], ["Al", 0.3149, 0.5727, 0.715], ["Si", 0.6497, 0.0517, 0.4969], ["O", 0.8272, 0.8277, 0.46], ["O", 0.865, 0.6052, 0.942], ["Si", 0.363, 0.3761, 0.8513], ["Al", 0.7247, 0.1596, 0.87], ["O", 0.4372, 0.1088, 0.8096], ["Si", 0.8998, 0.3114, 0.5846], ["O", 0.4847, 0.3315, 0.8731]]}, "structure_after_r2scan": {"lattice_angstrom": [[11.361, 0.0, 0.0], [0.0, 11.361, 0.0], [0.0, 0.0, 33.106]], "sites_fractional": [["Ge", 0.001, 0.0501, 0.4286], ["Ge", 0.227, 0.241, 0.429], ["Ge", 0.9823, 0.4644, 0.4499], ["Ge", 0.2704, 0.7889, 0.43], ["Ge", 0.4974, 0.9715, 0.4194], ["Ge", 0.7171, 0.303, 0.4483], ["Ge", 0.5223, 0.5566, 0.4258], ["Ge", 0.7469, 0.7451, 0.425], ["Ge", 0.1112, 0.3836, 0.3898], ["Ge", 0.375, 0.1274, 0.3889], ["Ge", 0.1159, 0.8868, 0.3884], ["Ge", 0.365, 0.6391, 0.3845], ["Ge", 0.6173, 0.3879, 0.3857], ["Ge", 0.8548, 0.1456, 0.3847], ["Ge", 0.6341, 0.8674, 0.3777], ["Ge", 0.8871, 0.6073, 0.3931], ["Ge", 0.9991, 0.2529, 0.3442], ["Ge", 0.2481, 0.0037, 0.3447], ["Ge", 0.9974, 0.7467, 0.3467], ["Ge", 0.2455, 0.4981, 0.3452], ["Ge", 0.4982, 0.2496, 0.3446], ["Ge", 0.7544, 0.0052, 0.3414], ["Ge", 0.4975, 0.7478, 0.3406], ["Ge", 0.7575, 0.5041, 0.3448], ["Ge", 0.125, 0.125, 0.3003], ["Ge", 0.375, 0.375, 0.3003], ["Ge", 0.125, 0.625, 0.3003], ["Ge", 0.375, 0.875, 0.3003], ["Ge", 0.625, 0.125, 0.3003], ["Ge", 0.875, 0.375, 0.3003], ["Ge", 0.625, 0.625, 0.3003], ["Ge", 0.875, 0.875, 0.3003], ["Ge", 0.0, 0.0, 0.2574], ["Ge", 0.25, 0.25, 0.2574], ["Ge", 0.0, 0.5, 0.2574], ["Ge", 0.25, 0.75, 0.2574], ["Ge", 0.5, 0.0, 0.2574], ["Ge", 0.75, 0.25, 0.2574], ["Ge", 0.5, 0.5, 0.2574], ["Ge", 0.75, 0.75, 0.2574], ["Ge", 0.125, 0.375, 0.2145], ["Ge", 0.375, 0.125, 0.2145], ["Ge", 0.125, 0.875, 0.2145], ["Ge", 0.375, 0.625, 0.2145], ["Ge", 0.625, 0.375, 0.2145], ["Ge", 0.875, 0.125, 0.2145], ["Ge", 0.625, 0.875, 0.2145], ["Ge", 0.875, 0.625, 0.2145], ["Ge", 0.0, 0.25, 0.1716], ["Ge", 0.25, 0.0, 0.1716], ["Ge", 0.0, 0.75, 0.1716], ["Ge", 0.25, 0.5, 0.1716], ["Ge", 0.5, 0.25, 0.1716], ["Ge", 0.75, 0.0, 0.1716], ["Ge", 0.5, 0.75, 0.1716], ["Ge", 0.75, 0.5, 0.1716], ["Ge", 0.125, 0.125, 0.1287], ["Ge", 0.375, 0.375, 0.1287], ["Ge", 0.125, 0.625, 0.1287], ["Ge", 0.375, 0.875, 0.1287], ["Ge", 0.625, 0.125, 0.1287], ["Ge", 0.875, 0.375, 0.1287], ["Ge", 0.625, 0.625, 0.1287], ["Ge", 0.875, 0.875, 0.1287], ["Ge", 0.0028, 0.9989, 0.0828], ["Ge", 0.2506, 0.2444, 0.0832], ["Ge", 0.0076, 0.4916, 0.0833], ["Ge", 0.2441, 0.7554, 0.0887], ["Ge", 0.5041, 0.9956, 0.0854], ["Ge", 0.7577, 0.246, 0.0861], ["Ge", 0.5052, 0.4942, 0.0866], ["Ge", 0.7466, 0.7551, 0.086], ["Ge", 0.13, 0.3605, 0.0348], ["Ge", 0.3821, 0.1214, 0.0409], ["Ge", 0.1479, 0.8855, 0.0394], ["Ge", 0.361, 0.6172, 0.0524], ["Ge", 0.6456, 0.3797, 0.0428], ["Ge", 0.8676, 0.118, 0.0394], ["Ge", 0.6337, 0.8823, 0.0399], ["Ge", 0.8873, 0.6382, 0.0461], ["Ge", 0.9752, 0.2538, 0.9917], ["Ge", 0.3149, 0.963, 0.989], ["Ge", 0.0414, 0.7261, 0.0025], ["Ge", 0.2467, 0.5156, 0.9979], ["Ge", 0.5031, 0.269, 0.0048], ["Ge", 0.7938, 0.973, 0.9892], ["Ge", 0.4856, 0.7427, 0.0141], ["Ge", 0.7885, 0.5108, 0.9981], ["O", 0.7438, 0.9854, 0.5256], ["O", 0.5701, 0.5815, 0.6799], ["O", 0.0078, 0.864, 0.6261], ["O", 0.898, 0.2525, 0.5455], ["Al", 0.3103, 0.3043, 0.6977], ["Al", 0.0521, 0.9297, 0.9418], ["Si", 0.8911, 0.9398, 0.8705], ["O", 0.2102, 0.4324, 0.7007], ["Al", 0.652, 0.2395, 0.7752], ["O", 0.4266, 0.0079, 0.6747], ["O", 0.0051, 0.5121, 0.6707], ["O", 0.2873, 0.2706, 0.8304], ["O", 0.2893, 0.0824, 0.8796], ["O", 0.4278, 0.409, 0.9957], ["O", 0.0044, 0.4205, 0.7431], ["Si", 0.3403, 0.2756, 0.516], ["O", 0.5643, 0.8995, 0.8274], ["O", 0.3932, 0.513, 0.7483], ["Si", 0.593, 0.3922, 0.8914], ["O", 0.6099, 0.0139, 0.4538], ["O", 0.7863, 0.8155, 0.984], ["O", 0.6193, 0.0265, 0.6113], ["Si", 0.3737, 0.0159, 0.5423], ["Al", 0.9883, 0.1563, 0.8928], ["O", 0.1532, 0.7277, 0.5527], ["Si", 0.8516, 0.7558, 0.7993], ["O", 0.8298, 0.8087, 0.6863], ["Al", 0.8707, 0.2014, 0.4991], ["O", 0.8322, 0.8492, 0.901], ["O", 0.893, 0.8731, 0.8271], ["Al", 0.8823, 0.9199, 0.4968], ["O", 0.7751, 0.3212, 0.777], ["O", 0.2405, 0.0438, 0.7217], ["O", 0.0441, 0.2686, 0.8639], ["O", 0.948, 0.9907, 0.9735], ["O", 0.4243, 1.0, 0.9463], ["O", 0.2611, 0.3041, 0.4757], ["O", 0.734, 0.3639, 0.5885], ["O", 0.521, 0.3346, 0.7833], ["O", 0.5662, 0.4597, 0.9339], ["Si", 0.4741, 0.4848, 0.6654], ["O", 0.875, 0.314, 0.459], ["Si", 0.756, 0.8704, 0.7211], ["O", 0.2264, 0.4209, 0.8804], ["Si", 0.9412, 0.0443, 0.7321], ["O", 0.9625, 0.0756, 0.6844], ["O", 0.6533, 0.6175, 0.5994], ["O", 0.4484, 0.3644, 0.6872], ["O", 0.6285, 0.6565, 0.4441], ["O", 0.846, 0.0842, 0.8724], ["O", 0.4259, 0.9368, 0.7566], ["O", 0.0684, 0.4748, 0.8227], ["Si", 0.2811, 0.0593, 0.676], ["O", 0.3753, 0.7336, 0.721], ["O", 0.9749, 0.6942, 0.7799], ["Al", 0.5443, 0.0454, 0.8332], ["O", 0.5392, 0.6285, 0.9805], ["O", 0.4016, 0.7492, 0.8028], ["O", 0.2176, 0.8409, 0.7681], ["Al", 0.5599, 0.0769, 0.9378], ["O", 0.5872, 0.5586, 0.7914], ["O", 0.209, 0.9443, 0.9442], ["O", 0.3186, 0.3733, 0.5497], ["O", 0.3187, 0.1453, 0.5316], ["O", 0.0012, 0.2069, 0.9425], ["O", 0.4792, 0.2899, 0.5002], ["Si", 0.5383, 0.4201, 0.5001], ["Al", 0.427, 0.2109, 0.7695], ["O", 0.1289, 0.5633, 0.6072], ["O", 0.5237, 0.7952, 0.6378], ["Al", 0.4887, 0.9624, 0.6259], ["O", 0.6545, 0.4877, 0.8621], ["O", 0.3662, 0.8159, 0.9893], ["O", 0.2896, 0.9243, 0.5198], ["O", 0.9065, 0.4057, 0.9797], ["Al", 0.8805, 0.7864, 0.6367], ["Al", 0.9812, 0.5134, 0.9472], ["O", 0.842, 0.2729, 0.699], ["O", 0.3857, 0.9907, 0.5893], ["O", 0.0284, 0.9384, 0.7499], ["Si", 0.6462, 0.6022, 0.8335], ["O", 0.7772, 0.6611, 0.8265], ["Si", 0.9957, 0.5403, 0.622], ["Al", 0.5163, 0.0016, 0.721], ["Si", 0.3604, 0.8147, 0.7618], ["O", 0.6985, 0.0331, 0.9537], ["O", 0.156, 0.6186, 0.7468], ["O", 0.6917, 0.2907, 0.8942], ["O", 0.2002, 0.9764, 0.6488], ["O", 0.5329, 0.2157, 0.9575], ["O", 0.0161, 0.4743, 0.9005], ["O", 0.5383, 0.4751, 0.5452], ["Al", 0.1712, 0.9941, 0.7632], ["O", 0.4596, 0.5031, 0.4707], ["O", 0.0556, 0.2845, 0.6769], ["O", 0.6197, 0.8944, 0.7102], ["Si", 0.068, 0.4131, 0.6966], ["Al", 0.8955, 0.2945, 0.7481], ["O", 0.3064, 0.2554, 0.7463], ["O", 0.6575, 0.1455, 0.8186], ["O", 0.7681, 0.7923, 0.7628], ["Si", 0.6246, 0.7518, 0.6019], ["Si", 0.2838, 0.1289, 0.8343], ["O", 0.11, 0.7904, 0.6925], ["O", 0.0953, 0.5832, 0.9799], ["O", 0.3298, 0.5496, 0.9525], ["Al", 0.8502, 0.7558, 0.9418], ["O", 0.3976, 0.8736, 0.4422], ["O", 0.2876, 0.1935, 0.6627], ["Si", 0.2133, 0.6694, 0.5907], ["O", 0.9548, 0.4231, 0.5976], ["Al", 0.328, 0.9577, 0.9058], ["O", 0.1184, 0.1377, 0.4445], ["Al", 0.1648, 0.8307, 0.5158], ["Si", 0.4748, 0.7981, 0.8419], ["Si", 0.9331, 0.2091, 0.669], ["O", 0.3869, 0.4821, 0.8248], ["O", 0.0092, 0.7767, 0.95], ["O", 0.9042, 0.6447, 0.6191], ["O", 0.1987, 0.7421, 0.4718], ["O", 0.1858, 0.0645, 0.8086], ["Si", 0.0874, 0.4067, 0.8652], ["O", 0.7093, 0.1826, 0.4897], ["Si", 0.4718, 0.4756, 0.785], ["Al", 0.0909, 0.7714, 0.7431], ["O", 0.8909, 0.2133, 0.6226], ["Al", 0.4693, 0.7009, 0.6781], ["O", 0.3602, 0.5803, 0.6685], ["O", 0.8069, 0.9987, 0.7357], ["O", 0.5805, 0.077, 0.8849], ["Al", 0.6319, 0.4722, 0.5901], ["O", 0.5166, 0.0393, 0.525], ["O", 0.583, 0.8252, 0.563], ["O", 0.2288, 0.7652, 0.6269], ["Al", 0.3977, 0.4797, 0.574], ["O", 0.0202, 0.9876, 0.8914], ["O", 0.7532, 0.8281, 0.6067], ["O", 0.4937, 0.4491, 0.6169], ["O", 0.6717, 0.4131, 0.483], ["Al", 0.6817, 0.9415, 0.5751], ["O", 0.5528, 0.1414, 0.7452], ["O", 0.386, 0.8475, 0.8764], ["O", 0.0224, 0.8859, 0.508], ["Al", 0.0505, 0.5425, 0.7769], ["Si", 0.1316, 0.8505, 0.6487], ["O", 0.3409, 0.6143, 0.5808], ["O", 0.913, 0.0657, 0.4756], ["Si", 0.4674, 0.5144, 0.9631], ["O", 0.9662, 0.1598, 0.759], ["O", 0.5584, 0.6909, 0.8575], ["Al", 0.2845, 0.573, 0.7179], ["Si", 0.6341, 0.0552, 0.4994], ["O", 0.8085, 0.8303, 0.4629], ["O", 0.8465, 0.599, 0.9501], ["Si", 0.3413, 0.3814, 0.855], ["Al", 0.7068, 0.1608, 0.869], ["O", 0.4166, 0.1098, 0.8127], ["Si", 0.8675, 0.3145, 0.5885], ["O", 0.4616, 0.3434, 0.879]]}, "definitions": "The barrier for holes is the channel's valence edge less the insulator's, and that for electrons is the insulator's conduction edge less the channel's. By our own rule, the glass's valence edge passes over one filled level for every 20 anions, which in oxides usually puts it 0.2 to 0.7 eV under the highest, and with nitrogen can put it further. Its conduction edge passes over up to as many empty levels that are spread over fewer than ten atoms.", "run_times": ["r²SCAN and HSE06 on the channel's crystal in our DFT code (8 atoms): 44 s on 16 vCPUs (Intel Xeon).", "melt, quench and vibrations of the glass with PET-MAD, 6 runs (121 atoms): 1,973 to 2,787 s each on 4 vCPUs (AMD EPYC).", "r²SCAN relaxation of the glass in our DFT code, 6 runs (121 atoms): 88 to 274 s each on 16 vCPUs (AMD EPYC).", "levels of the glass in our DFT code, once with HSE06 and twice with dielectric-dependent PBE0, 6 runs (121 atoms): 221 to 248 s each on 16 vCPUs (AMD EPYC).", "melt and quench of the insulator on the channel with PET-MAD, 10 runs (247 atoms): 1,041 to 1,520 s each on 16 vCPUs (AMD EPYC, Intel Xeon).", "r²SCAN relaxation of the stack in our DFT code, 10 runs (247 atoms): 175 to 383 s each on 16 vCPUs (AMD EPYC, Intel Xeon)."]}